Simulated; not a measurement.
{"formula": "YSc3", "space_group": "Pmmn", "property": "orbital make-up of the electronic states", "method": {"name": "r²SCAN, with Löwdin's projections of the states", "program": "our DFT code", "known_error": "In our tests on 61 crystals, our DFT code and VASP agreed within 0.05 eV on a centre and 1 point on a share nine times in ten, but another choice of orbitals often changes a share by 10 to 60% of itself, and typically moves a centre by 0.1 eV, or by 0.3 for an early metal's d and 0.7 for a metal's p."}, "notes": ["Our DFT code projects the states on free atoms' orbitals, made orthogonal by Löwdin's method, and our own script averages over energy, so counts and shares are approximate.", "A shell's centre is the mean energy of the middle 80% of its filled states, over all its element's atoms, and its marks are the means around their 10% and 90% points. Its count includes its share of the bonds, so a formally empty shell has one too.", "Energies are from the Fermi level, and states are counted down to −17 eV. A shell may have gaps between its marks, so its centre is a mean and needn't be a level. Weight in a distant band can pull a mark far out, and the centre too.", "Densities of states are of both spins, and are converged to about 5%, except beside narrow peaks and in dips. Those at the Fermi level are averaged over about 0.1 eV, so beside a steep edge they take in its tail.", "The rest of the states lies in shells that aren't named, such as most elements' outer s, or in no orbital, as between the atoms. Most metals' empty p shells aren't projected on, so their neighbours' counts and shares take in part of that weight.", "The d shells of Y and Sc are wide enough to take in part of the neighbours' states, so their weight in the filled states and at the Fermi level can be too high.", "The remaining notes are on the crystal's structure and ground state.", "r²SCAN can give a metal moments that are too large, or that the real one lacks, and can choose the wrong order."], "structure": {"origin_choice": 2, "cell": {"a": 5.459, "b": 6.76, "c": 5.867}, "sites": [["Y", "2a", 0.25, 0.25, 0.1609], ["Sc", "2b", 0.25, 0.75, 0.1815], ["Sc", "4e", 0.25, 0.0018, 0.662]], "relaxed_in": "r²SCAN", "starting_structure": "a calculated one from the Alexandria database"}, "values": {"filled_shells": {"Y 4d": {"electrons_per_atom": 2.3, "centre_eV": -1.11, "lower_mark_eV": -2.3, "upper_mark_eV": -0.3}, "Sc 3d": {"electrons_per_atom": 1.8, "centre_eV": -0.92, "lower_mark_eV": -2.0, "upper_mark_eV": -0.2}}, "states_at_the_fermi_level_per_eV_per_atom": 0.86, "mean_states_per_eV_per_atom_in_ranges_from_the_fermi_level": {"−1.5 to 0 eV": 1.2, "−0.3 to 0 eV": 0.82, "0 to 0.3 eV": 0.99, "0 to 1.5 eV": 1.7}, "shares_at_the_fermi_level_percent": {"Sc 3d": 69, "Y 4d": 20, "the rest": 10}, "states_at_the_fermi_level_per_eV_per_atom_of_its_element": {"Y 4d": 0.7, "Sc 3d": 0.8}}, "ground_state": {"method": "r²SCAN", "program": "our DFT code", "energy_above_hull_meV_per_atom": 26, "magnetic_order": "ferromagnetic"}, "notes_on_the_results": {"notes": ["Within 1.5 eV of the Fermi level the density of states, per eV and atom and averaged over about 0.1 eV, is highest (2.32) at +1.35 eV. Within 1.5 eV of the Fermi level it is lowest (0.80) at −0.20 eV."]}, "run_times": {"this_property": ["Our DFT code, r²SCAN single point with density of states (8 atoms, 252 k-points, 1,320-point k-mesh for the density of states, spin-polarised): 69 s on 16 vCPUs (Intel Xeon)."]}}